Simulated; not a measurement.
{"conductor": "WSi2 (C11b)", "grain_boundary": "asymmetric 91° boundary (9 -1 2)/(0 1 -5)", "series": ["Asymmetric high-angle grain boundaries in WSi2 (C11b)"], "method_of_the_energies": "Plane-wave PAW DFT in our DFT code, at 0 K, without vibrations or spin–orbit coupling. The periodic cell has 264 atoms, and two boundaries about 16 Å apart, which an inversion makes alike. r²SCAN relaxed its atoms (to 0.015 eV/Å, on a coarser mesh, and without the program's test for saddles) and its third vector. The energies are single points on a mesh of 18 k-points in the whole zone, in a single layer along the normal, with a Gaussian smearing of 0.15 eV extrapolated to none, and with the search for lower electronic states on. Those in PBEsol and RPBE are on r²SCAN's structures, scaled evenly to each method's own bulk volume. The plane waves fade out smoothly around 450 eV in r²SCAN, 450 eV in PBEsol and 450 eV in RPBE. The boundary's energy is the excess over the perfect crystal, strained as each grain is, on the same k-points in the plane, so that much of their error cancels.", "method_of_the_resistance": "Landauer transmission at zero bias between two semi-infinite perfect crystals, from plane-wave PAW DFT in our DFT code, in r²SCAN, PBEsol, LAK (the meta-GGA of Lebeda, Aschebrock and Kümmel) and PBEsol+SOC (with spin–orbit coupling), all on one structure. The junction's potential comes from a slab of 474 atoms, with about 20 Å or more of each crystal, k-points that span 38 Å or more, a Gaussian smearing of 0.1 eV and no search for lower electronic states. Each crystal's potential comes from a bulk run of its own. The plane waves fade out smoothly around 330 eV in r²SCAN, 330 eV in PBEsol, 570 eV in LAK and 330 eV in PBEsol+SOC. The conductance per area, G, is averaged over the electrons' energies at 300 K, with the atoms at rest, and is summed over 114 inequivalent k-points in r²SCAN, on a fixed mesh of 16×14. With G₁ and G₂ the perfect crystals' ballistic conductances, the specific resistance is 1/G − (1/G₁ + 1/G₂)/2, a formula that takes the arriving electrons' directions to be randomised. 1 fΩ m² is 10⁻¹⁵ Ω m². The junction is one boundary of the periodic cell, cut midway to the next on each side, and not relaxed again. The program's second, refined self-consistent run was left out.", "structure_found_by": "Learned potentials only proposed the structures. 4 independent searches, and one more from their best, made 9,861 trials on the learned PET-MAD-XS, many with annealing, that varied the grains' slide and the boundary's number of atoms, and exchanged unlike atoms, at the crystal's own composition. The learned PET-MAD ranked the best, and another learned potential annealed the lowest again. r²SCAN relaxed 21 candidates, and this is the lowest that ended soundly, as the relaxation's mesh ranked them. No larger repeat was tried, and the search kept the boundary to a layer about 10 Å thick.", "tests": "These tests began from our usual meshes, which have a single layer of k-points along the normal. We tested one randomly drawn high-angle boundary in each of nine conductors, in r²SCAN. Grains about 1.7 times as thick changed the energy by at most 3%. Outside MoSi2, they changed the resistance by 4% in Cu and by under 2% in the rest. In six, 18 Å of each crystal in place of 11, and a finer sum over k-points, each changed the resistance by under 1%. MoSi2's changed by 7% with a longer slab and by 2% with a finer sum. Searches twice as long, from other seeds, changed the energy by at most 1.9% for eight boundaries in elemental metals and eight in compounds, but two of their resistances by 5 and 9%. For one boundary each in CoAl, RhAl, IrAl, NiSi and NiSi2, 22 Å of each crystal in place of 15 changed the resistance by at most 0.4%, though a crystal's potential had strayed by up to 0.5 eV. On 15 ordered grain boundaries in 11 conductors, 25 Å of each crystal in the slab changed the resistance by at most 0.5%. As a second code, SIESTA with TBtrans repeated 21 of our smaller general boundaries and faults in PBEsol, on the same structures and by the same formula. Of those, 9 had guests, and all were drawn at random. Our DFT code's whole resistance differed from SIESTA's by a median 0.9%, and by at most 19%.", "lab_check": "We found no usable measurement of the resistance of a boundary or fault in such a compound. On elemental metals' clean boundaries this method missed its lab check, as in earlier studies, since real polycrystals resisted up to several times as much. These energies haven't been compared with measurements.", "geometry": {"chosen": "At random, from the boundaries with unlike planes on the two sides that fit a small periodic cell, are turned by over 15° and lie over 10° from a symmetric one. It stands for a general boundary, but isn't a draw from a real film's.", "lower grain": {"plane": "(9 -1 2)", "along_x": "[0 -2 -1]"}, "upper grain": {"plane": "(0 1 -5)", "along_x": "[-3 -5 -1]"}, "disorientation_deg": 91, "that_smallest_equivalent_rotation's_axis_from_the_boundary's_normal_deg": 53, "largest_strain_of_either_grain_in_the_plane_percent": 0.39, "r²SCAN_lattice_constants_A": [3.212, 3.212, 7.804]}, "doubts": ["Some of these results are doubtful; see the notes after them."], "energy_J_m2": {"r²SCAN": 2.27, "PBEsol": 2.26, "RPBE": 2.02}, "resistance": {"r²SCAN": {"specific_resistance_fOhm_m2": 13.3, "conductance_per_fOhm_m2": 0.04911, "perfect_crystal's_ballistic_conductance_per_fOhm_m2": {"lower grain": 0.132, "upper grain": 0.154}, "percent_of_channels_reflected": {"lower grain": 62.8, "upper grain": 68.1}, "percent_that_must_reflect_for_want_of_a_channel_at_the_same_wavevector_of_this_cell": {"lower grain": 8.0, "upper grain": 21.0}, "change_in_the_resistance_on_every_other_k_point_percent": 3.0}, "PBEsol": {"specific_resistance_fOhm_m2": 12.1, "conductance_per_fOhm_m2": 0.0536, "perfect_crystal's_ballistic_conductance_per_fOhm_m2": {"lower grain": 0.139, "upper grain": 0.168}, "percent_of_channels_reflected": {"lower grain": 61.4, "upper grain": 68.2}, "percent_that_must_reflect_for_want_of_a_channel_at_the_same_wavevector_of_this_cell": {"lower grain": 7.0, "upper grain": 23.0}, "change_in_the_resistance_on_every_other_k_point_percent": 1.9}, "LAK": {"specific_resistance_fOhm_m2": 13.5, "conductance_per_fOhm_m2": 0.04803, "perfect_crystal's_ballistic_conductance_per_fOhm_m2": {"lower grain": 0.128, "upper grain": 0.145}, "percent_of_channels_reflected": {"lower grain": 62.6, "upper grain": 66.9}, "percent_that_must_reflect_for_want_of_a_channel_at_the_same_wavevector_of_this_cell": {"lower grain": 9.0, "upper grain": 20.0}, "change_in_the_resistance_on_every_other_k_point_percent": 3.0}, "PBEsol+SOC": {"specific_resistance_fOhm_m2": 12.3, "conductance_per_fOhm_m2": 0.05232, "perfect_crystal's_ballistic_conductance_per_fOhm_m2": {"lower grain": 0.134, "upper grain": 0.164}, "percent_of_channels_reflected": {"lower grain": 60.8, "upper grain": 68.1}, "percent_that_must_reflect_for_want_of_a_channel_at_the_same_wavevector_of_this_cell": {"lower grain": 8.0, "upper grain": 25.0}, "change_in_the_resistance_on_every_other_k_point_percent": 0.4}}, "its_range_across_methods_as_percent_of_their_mean": 10.9, "resistivity_that_one_such_boundary_across_a_line_every_10_nm_would_add_uOhm_cm": {"r²SCAN": 133, "PBEsol": 121, "LAK": 135, "PBEsol+SOC": 123}, "resistance_over_that_of_a_wall_that_scatters_every_electron_at_random": {"r²SCAN": 1.9, "PBEsol": 1.8, "LAK": 1.8, "PBEsol+SOC": 1.8}, "copper_by_the_same_methods": {"of": "the mean of six asymmetric high-angle grain boundaries", "specific_resistance_fOhm_m2": {"r²SCAN": 0.185, "PBEsol": 0.184, "LAK": 0.19}, "this_one's_over_that": {"r²SCAN": 72, "PBEsol": 66, "LAK": 71}}, "another_form_of_this_boundary": {"about": "In r²SCAN, the highest form on which one of the searches ended, as the relaxation's mesh ranked them.", "energy_J_m2": 2.33, "specific_resistance_fOhm_m2": 19.3}, "the_boundary": {"about": "In r²SCAN, against the perfect crystal with as many atoms. An atom is disturbed if its dozen or so nearest neighbours lie, as a root mean square, over 0.26 Å from their places on either side, where one of the wrong element counts as missing.", "repeat's_area_A2": 114.3, "excess_volume_A3_per_A2": 0.39, "disturbed_atoms_per_nm2": 39.4, "thickness_of_their_layer_A": 6.1, "change_in_pairs_within_2.92_A_per_nm2": {"Si–Si": -10.5, "Si–W": -19.2, "W–W": 1.7}, "shortest_distances_A": {"Si–Si": {"here": 2.34, "in_the_bulk": 2.58}, "Si–W": {"here": 2.43, "in_the_bulk": 2.61}, "W–W": {"here": 2.68, "in_the_bulk": 3.21}}, "roomiest_hole's_distance_to_its_atoms_A": {"here": 2.17, "in_the_bulk": 1.74}}, "structure": {"repeat_in_the_plane_A": [[10.1255, 0.0, 0.0], [-4.0869, 11.2893, 0.0]], "lower_crystal": {"fills_the_heights_below_A": 0.0, "vectors_A": [[-10.1255, 0.0, 0.0], [4.0869, -11.2893, 0.0], [2.0335, -2.4578, 0.353]], "atoms_A": [["W", 10.095, 9.331, -0.529], ["Si", 8.065, 7.685, -0.293], ["Si", 6.065, 6.062, -0.06]]}, "atoms_between_A": [["Si", -0.025, 5.228, 0.051], ["W", 4.036, 4.421, 0.182], ["Si", 8.098, 3.612, 0.284], ["Si", 2.008, 2.774, 0.393], ["W", 6.068, 1.97, 0.52], ["Si", 0.005, 1.149, 0.629], ["Si", 4.04, 0.314, 0.755], ["W", 4.013, 10.796, 0.89], ["Si", -2.046, 9.967, 0.999], ["Si", 1.988, 9.138, 1.123], ["W", 6.055, 8.324, 1.279], ["Si", -0.019, 7.516, 1.358], ["Si", 4.03, 6.671, 1.5], ["W", -2.05, 5.876, 1.619], ["Si", 2.024, 5.062, 1.692], ["Si", 6.051, 4.241, 1.826], ["W", -0.012, 3.415, 1.909], ["Si", 4.066, 2.61, 2.06], ["Si", 8.077, 1.796, 2.162], ["W", 2.031, 0.944, 2.247], ["Si", 6.073, 0.15, 2.388], ["Si", 6.04, 10.587, 2.522], ["W", -0.039, 9.784, 2.635], ["Si", 4.025, 8.959, 2.772], ["Si", -2.056, 8.128, 2.922], ["W", 2.002, 7.312, 2.958], ["Si", 6.061, 6.508, 3.184], ["Si", -0.027, 5.68, 3.226], ["W", 4.059, 4.87, 3.378], ["Si", 8.083, 4.072, 3.509], ["Si", 2.032, 3.242, 3.538], ["W", 6.089, 2.44, 3.686], ["Si", -0.017, 1.558, 3.735], ["Si", 4.061, 0.793, 3.903], ["W", 4.005, 11.24, 3.986], ["Si", -2.036, 10.415, 4.169], ["Si", 1.997, 9.603, 4.27], ["W", 6.043, 8.778, 4.512], ["Si", -0.032, 7.982, 4.56], ["Si", 4.001, 7.14, 4.7], ["Si", 2.046, 5.473, 4.857], ["W", -2.04, 6.365, 4.929], ["W", -0.021, 3.84, 5.024], ["Si", 6.049, 4.72, 5.137], ["W", 2.007, 1.388, 5.243], ["Si", 4.125, 2.966, 5.359], ["Si", 6.044, 0.63, 5.413], ["Si", 8.071, 2.146, 5.44], ["Si", 5.965, 11.053, 5.653], ["W", 0.006, 10.256, 5.754], ["Si", 3.9, 9.429, 5.893], ["W", 1.97, 7.763, 5.982], ["Si", -2.026, 8.759, 6.053], ["Si", 0.134, 5.967, 6.319], ["Si", 5.889, 7.021, 6.425], ["Si", 2.023, 3.537, 6.534], ["W", 3.943, 5.29, 6.581], ["Si", 0.099, 1.937, 6.644], ["Si", 8.149, 4.344, 6.827], ["W", 6.139, 2.906, 6.913], ["Si", 2.728, 0.43, 7.417], ["Si", -1.996, 6.711, 7.561], ["Si", 0.356, 8.806, 7.759], ["Si", 6.007, 0.471, 7.773], ["W", 8.573, 0.919, 8.153], ["W", 2.886, 9.419, 8.224], ["W", 0.088, 3.793, 8.229], ["W", 1.443, 6.601, 8.336], ["Si", 3.91, 7.064, 8.475], ["Si", 5.318, 9.921, 8.598], ["Si", 2.524, 4.359, 8.669], ["Si", 0.889, 1.418, 8.824], ["Si", 5.078, 4.526, 8.826], ["Si", 6.42, 7.475, 9.045], ["Si", -2.138, 10.23, 9.105], ["Si", 3.533, 1.841, 9.136], ["W", 7.539, 5.04, 9.458], ["W", 0.36, 10.711, 9.529], ["W", -1.139, 7.912, 9.61], ["W", 5.994, 2.198, 9.613], ["Si", 8.547, 2.736, 9.929], ["Si", -0.115, 5.566, 10.018], ["Si", 2.916, 11.199, 10.064], ["Si", 1.4, 8.379, 10.073], ["Si", 3.934, 8.829, 10.487], ["Si", 9.521, 0.363, 10.506], ["Si", 2.487, 6.044, 10.534], ["Si", 0.956, 3.224, 10.539], ["W", 4.994, 6.483, 10.897], ["W", 6.463, 9.287, 10.909], ["W", 3.499, 3.65, 10.941], ["W", 1.956, 0.815, 11.019], ["Si", 6.006, 4.093, 11.354], ["Si", 7.484, 6.865, 11.376], ["Si", -1.141, 9.736, 11.431], ["Si", 4.477, 1.266, 11.432], ["Si", -1.601, 4.537, 11.87], ["Si", 7.021, 1.744, 11.91], ["Si", -0.109, 7.371, 11.919], ["Si", 1.398, 10.196, 11.921], ["W", -0.591, 2.188, 12.376], ["W", 3.933, 10.643, 12.391], ["W", 0.923, 5.021, 12.393], ["W", 2.426, 7.844, 12.402], ["Si", 4.95, 8.274, 12.809], ["Si", 3.454, 5.473, 12.817], ["Si", -3.672, 11.112, 12.834], ["Si", 1.943, 2.661, 12.835], ["Si", 5.979, 5.914, 13.288], ["Si", -2.646, 8.736, 13.302], ["Si", 4.483, 3.104, 13.305], ["Si", 2.958, 0.276, 13.332], ["W", -1.628, 6.375, 13.764], ["W", 6.999, 3.566, 13.772], ["W", -0.121, 9.201, 13.781], ["W", 5.481, 0.732, 13.782], ["Si", -0.605, 4.016, 14.23], ["Si", 8.007, 1.195, 14.235], ["Si", 0.898, 6.838, 14.245], ["Si", 2.408, 9.663, 14.247], ["Si", 4.943, 10.104, 14.723], ["Si", 0.419, 1.645, 14.723], ["Si", 1.931, 4.475, 14.725], ["Si", 3.438, 7.29, 14.726], ["W", 5.963, 7.74, 15.167], ["W", 4.457, 4.928, 15.174], ["W", 2.947, 2.109, 15.182], ["W", -2.658, 10.564, 15.183], ["Si", 6.977, 5.382, 15.63], ["Si", 5.47, 2.564, 15.634], ["Si", -1.645, 8.201, 15.638], ["Si", -0.133, 11.029, 15.649]], "upper_crystal": {"fills_the_heights_above_A": 15.884, "vectors_A": [[-1.5096, -2.8223, 0.0], [8.6158, -2.8223, 0.0], [-2.5439, 1.37, 1.4046]], "atoms_A": [["W", 0.874, 10.487, 17.991], ["Si", -0.131, 11.028, 15.64], ["Si", -1.123, 11.562, 13.32]]}}, "notes_on_the_results": {"doubts": ["Fewer than two of the independent searches ended on a form that r²SCAN puts within 0.03 J/m² of this one, so a lower one may well exist.", "In r²SCAN, PBEsol, LAK and PBEsol+SOC: a crystal has few channels. "]}, "run_times": ["r²SCAN relaxation of the bulk, in our DFT code (3 atoms): 50 s on 16 vCPUs (AMD EPYC).", "r²SCAN relaxation of the two strained crystals, in our DFT code (3 atoms): 42 s on one H100.", "search for the boundary's low forms, on the learned potentials PET-MAD-XS and PET-MAD, 5 runs: 6,238 to 6,272 s each on 32 vCPUs (AMD EPYC).", "anneals by molecular dynamics, and relaxations with a learned potential, and not DFT, 3 runs (273 to 282 atoms): 269 to 675 s each on one shared H100.", "r²SCAN relaxation of a form of the boundary, in our DFT code, 21 runs (255 to 288 atoms): 241 to 1,613 s each on 16 vCPUs (AMD EPYC, AMD EPYC 9755, Intel Xeon, Intel Xeon 6975P-C, Intel Xeon Platinum 8259CL, Intel Xeon Platinum 8488C).", "r²SCAN single points of the grains' perfect crystals, in our DFT code, 2 runs (3 atoms): 12 to 38 s each on 16 vCPUs (AMD EPYC, Intel Xeon 6975P-C).", "r²SCAN single point of the bicrystal, in our DFT code, 2 runs (264 to 273 atoms): 1,720 to 3,765 s each on 32 vCPUs (AMD EPYC, Intel Xeon).", "PBEsol relaxation of the bulk, in our DFT code (3 atoms): 18 s on one H200.", "PBEsol single point of the bicrystal, in our DFT code (264 atoms): 1,023 s on 32 vCPUs (AMD EPYC 9755).", "PBEsol single points of the grains' perfect crystals, in our DFT code (3 atoms): 32 s on 16 vCPUs (Intel Xeon 6975P-C).", "RPBE relaxation of the bulk, in our DFT code (3 atoms): 15 s on one H200.", "RPBE single point of the bicrystal, in our DFT code (264 atoms): 1,612 s on 32 vCPUs (AMD EPYC 9755).", "RPBE single points of the grains' perfect crystals, in our DFT code (3 atoms): 42 s on 16 vCPUs (Intel Xeon 6975P-C).", "r²SCAN transmission in our DFT code, 2 runs (474 to 481 atoms): 328 to 353 s each on one H100.", "PBEsol transmission in our DFT code (474 atoms): 356 s on one H100.", "LAK transmission in our DFT code (474 atoms): 620 s on one H100.", "PBEsol+SOC transmission in our DFT code (474 atoms): 2,849 s on one H100."]}